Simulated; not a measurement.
{"formula": "CsK4GaO4", "space_group": "Pbca", "property": "refractive index and optical absorption", "method": {"name": "r²SCAN by independent particles, moved to HSE06's gap, without excitons, local fields, phonons or spin–orbit coupling", "program": "dft", "known_error": "In our tests on 54 crystals with direct gaps over 1.2 eV, it missed the refractive index measured below the gap by 3% on average, while Abbe numbers were about a quarter too high, and absorption near the edge was often only half the measured."}, "notes": ["The onsets share the error of HSE06's gap. In our tests on 31 oxides and halides of Zn, Cd, Ga, In, Ge, Sn or Sb, HSE06's gap was nearly always narrower than the measured one, by 0.55 eV on average.", "The remaining notes are on the crystal's structure and ground state.", "The gap in r²SCAN is typically 20 to 30% too narrow, by our tests."], "values": {"refractive_index_at_long_wavelengths": 1.71, "electronic_permittivity": 2.91, "refractive_index_at_589_nm": 1.74, "refractive_index_at_589_nm_by_polarisation": {"along a": 1.74, "along b": 1.73, "along c": 1.74}, "birefringence_at_long_wavelengths": 0.007, "birefringence_at_589_nm": 0.01, "abbe_number": 28, "onset_of_direct_absorption_at_1_per_μm_eV": 4.02, "onset_above_band_gap_eV": 0.15, "onset_of_direct_absorption_at_10_per_μm_eV": 4.68, "direct_absorption_at_589_nm_per_μm": 0, "efficiency_of_an_ideal_solar_cell_0.5_μm_thick_by_direct_absorption_percent": 0.0}, "structure": {"cell": {"a": 6.643, "b": 20.917, "c": 11.476}, "sites": [["Cs", "8c", 0.0805, 0.0032, 0.1552], ["K", "8c", 0.0922, 0.7467, 0.5823], ["K", "8c", 0.0913, 0.6784, 0.3277], ["K", "8c", 0.0941, 0.1376, 0.7034], ["K", "8c", 0.0963, 0.0671, 0.4402], ["Ga", "8c", 0.1987, 0.1286, 0.9663], ["O", "8c", 0.084, 0.6212, 0.5397], ["O", "8c", 0.1826, 0.5564, 0.8958], ["O", "8c", 0.2202, 0.6357, 0.1236], ["O", "8c", 0.2201, 0.7029, 0.8831]], "relaxed_in": "r²SCAN", "starting_structure": "a calculated one from the Materials Project"}, "ground_state": {"method": "r²SCAN", "program": "dft", "energy_above_hull_meV_per_atom": 0, "magnetic_order": "none"}, "notes_on_the_results": {"notes": ["Every transition is moved up by 0.91 eV, which makes the least direct gap 3.91 eV, as in HSE06. The band gap in HSE06 is 3.87 eV, and without phonons nothing is absorbed between the two.", "The transition across r²SCAN's least direct gap, at Γ, is weak: its Kane energy 2|p|²/m is 0.35 eV, as a mean over polarisations (0.00 along a, 1.0 along b and 0.04 along c). That is summed over the 4 transitions within about 0.03 eV of the lowest. The first transition at that point whose mean Kane energy is 1 eV or more lies 0.13 eV higher.", "Some polarisation reaches 1 per μm at 3.98 eV, and at 4.09 eV all of them do, a spread of 0.11 eV. By axis, it is first reached at 4.03 eV along a, 3.98 eV along b and 4.09 eV along c.", "Up to 11 eV, the mean ε₂, smoothed by 0.1 eV, has a peak of 2.7 at 7.4 eV."]}, "run_times": {"this_property": ["HSE06 single point with band energies (80 atoms, 4 k-points, bands at 1 k-point): 35 s on 32 vCPUs (AMD EPYC).", "r²SCAN single point with independent-particle optics (80 atoms, 12 k-points, 6-point k-mesh for the optics, 632 bands, k·p interpolation between the k-points): 2.2 min on 16 vCPUs (AMD EPYC).", "r²SCAN single point with independent-particle optics (80 atoms, 12 k-points, 1 k-point for the optics, 142 empty bands): 85 s on 16 vCPUs (AMD EPYC).", "Together these used 77 vCPU-minutes."]}}